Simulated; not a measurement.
{"formula": "Mn3GeC", "space_group": "Cmcm", "property": "altermagnetism and spin splitting", "method": {"name": "r²SCAN", "program": "dft", "known_error": "Its classing of a given order agreed with a second analysis for all 137 antiferromagnets in our tests, so it is as sure as the calculated order and structure."}, "notes": ["The remaining notes are on the crystal's structure and ground state.", "r²SCAN can give a metal moments that are too large, or that the real one lacks, and can choose the wrong order."], "caution": "The crystal's structure or ground state is in some doubt; see the notes after the results.", "structure": {"cell": {"a": 2.95, "b": 10.315, "c": 7.769}, "sites": [["Mn", "4c", 0, 0.0405, 0.25], ["Mn", "8f", 0, 0.3725, 0.0372], ["Ge", "4c", 0, 0.7494, 0.25], ["C", "4a", 0, 0, 0]], "relaxed_in": "r²SCAN", "starting_structure": "a calculated one from the Open Quantum Materials Database"}, "values": {"is_altermagnet": false, "largest_spin_moment_within_a_sphere_μB": 2.78, "best_other_order_less_best_altermagnet_meV_per_magnetic_atom": -71}, "ground_state": {"method": "r²SCAN", "program": "dft", "energy_above_hull_meV_per_atom": 0, "magnetic_order": "antiferromagnetic"}, "notes_on_the_results": {"notes": ["In the calculated order, spins are opposed in half of the Mn2–Mn2 pairs at 2.69 Å and in 1/4 of the Mn1–Mn2 pairs at 2.82 Å. An element's sites are numbered as they come in the structure. The real crystal's pattern can be another.", "It isn't an altermagnet, since a translation takes one spin's atoms to the other's, which makes the two spins' bands the same at every k-point. Of the orders that were searched, the best altermagnet lies 71 meV per Mn higher. That compares the best order of each sort on the structure and k-points of the search's rougher runs, and so leaves out what each gains by relaxing.", "The remaining notes are on the crystal's structure and ground state.", "In its magnetic order, a distortion shifts atoms by up to 0.03 Å, which is averaged out in the structure that is given."]}}